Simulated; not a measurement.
{"material": "amorphous AlScO₃ on GaN", "family": "amorphous insulators on GaN and silicon carbide", "design": {"channel": "GaN", "host": "Sc", "guest": "Al", "share": 0.5, "nitrogen": 0}, "what": "one cell of amorphous AlScO₃", "formula": "Al23Sc23O69", "method": "Quenched from the melt with the learned potential PET-MAD, which also gave the vibrations, and relaxed with its cell in r²SCAN (our DFT code). The gap with vibrations is from one snapshot, so its difference from the gap at rest is noisy. A gap is at Γ. It passes over one filled level for every 20 anions, and up to as many empty ones that are spread over fewer than ten atoms. Our DFT code is version 0.2.0, and VASP is version 6.6.1, in our patched build r10. PET-MAD gives forces in two ways, as the gradient of its energy and by a quicker direct prediction, which needn't agree with it. This cell was quenched with the gradient, and the glasses in the method's own check against measurements with the direct forces. The optical permittivity is from r²SCAN in VASP.", "check_against_measurements": {"summary": "Barriers for holes were compared with 18 photoemission values from three groups, mostly of simple oxides on GaN. A change of insulator within one group's values was 0.63 eV off, against 1.03 eV for predicting no change, but among the metal oxides alone it was hardly better than predicting no change. Barriers for electrons failed the same check (1.6 eV off, no better than no change), and oxynitrides, the interface's own dipole and the other properties are unchecked.", "properties": {"barrier for holes": {"bar": "missed, with an error in a change of 0.63 eV, where 0.5 was allowed and predicting no change gives 1.03", "least_change_taken_as_resolved": "0.65 eV"}}, "failed": {"barrier for electrons": "an error in a change of 1.63 eV, against a bar of 0.50 and 1.60 for predicting no change"}}, "known_limit": "Against 12 measured cases on GaN and SiC, ten of this method's conduction edges were within about 0.8 eV, as often high as low. MgO's was about 3 eV too low, and that of an oxide of Al and Ti 1.5 eV too high. So a change in the barrier for electrons between insulators was no better than predicting none.", "caveats": ["By our own rule, a cell is partly crystallised if its cations' strongest Bragg peak is over half a perfect crystal's. Glassy ones have 0.15 to 0.4 of it, and some lie between.", "The hybrid's gaps of these glasses can miss those of real films by about 2 eV either way. Silica's is 9.9 eV against a measured 8.9 (Afanas'ev and Stesmans, 2000), and MgO's barriers on GaN are 2.3 eV for holes and 0.1 for electrons, against a measured 1.2 and 2.8 (Supardan and colleagues, 2019)."], "quench_ps": 14.7, "partly_crystallised": false, "density_g_cm3": 3.397, "optical_permittivity_zz": 3.424, "gap_ev": {"r2scan": 4.402, "hse06": 5.593, "dielectric_dependent_pbe0": 6.766, "dielectric_dependent_pbe0_with_vibrations": 6.627}, "cations": {"Al": {"anions_around": 4.522, "median_bond_angstrom": 1.8}, "Sc": {"anions_around": 5.913, "median_bond_angstrom": 2.104}}, "largest_force_left_ev_angstrom": 0.031, "structure_from_learned_potential": {"lattice_angstrom": [[11.04, 0.0, 0.0], [0.0, 11.04, 0.0], [0.0, 0.0, 11.04]], "sites_fractional": [["Al", 0.7665, 0.8476, 0.3342], ["O", 0.3335, 0.2501, 0.6454], ["O", 0.7559, 0.263, 0.4049], ["O", 0.2706, 0.3988, 0.4624], ["O", 0.0559, 0.96, 0.4981], ["O", 0.4664, 0.751, 0.5712], ["Al", 0.194, 0.474, 0.1095], ["Al", 0.2624, 0.1994, 0.044], ["O", 0.552, 0.2308, 0.5178], ["Sc", 0.7764, 0.8972, 0.9992], ["O", 0.3109, 0.3595, 0.1105], ["O", 0.2494, 0.6227, 0.6007], ["Sc", 0.9835, 0.5768, 0.9578], ["Sc", 0.2957, 0.7958, 0.1835], ["Sc", 0.1588, 0.8771, 0.9551], ["O", 0.1373, 0.3997, 0.6836], ["O", 0.8087, 0.6517, 0.1882], ["Sc", 0.7901, 0.503, 0.7612], ["O", 0.6579, 0.1741, 0.1803], ["O", 0.1428, 0.1055, 0.6568], ["Al", 0.743, 0.2848, 0.0875], ["Al", 0.1976, 0.288, 0.5602], ["O", 0.9056, 0.9964, 0.0859], ["O", 0.7509, 0.0032, 0.3794], ["Al", 0.785, 0.613, 0.5099], ["Al", 0.3468, 0.5315, 0.5072], ["O", 0.044, 0.601, 0.1503], ["O", 0.1713, 0.193, 0.1877], ["O", 0.4597, 0.8798, 0.1789], ["O", 0.4155, 0.1445, 0.0228], ["O", 0.786, 0.336, 0.6953], ["O", 0.8261, 0.7544, 0.4562], ["O", 0.1258, 0.7081, 0.8843], ["O", 0.2454, 0.1594, 0.44], ["Sc", 0.7126, 0.1103, 0.526], ["Sc", 0.285, 0.6371, 0.9212], ["O", 0.6878, 0.5487, 0.395], ["O", 0.6517, 0.9379, 0.5753], ["O", 0.2599, 0.8931, 0.6454], ["Al", 0.0444, 0.538, 0.3009], ["Al", 0.4358, 0.486, 0.153], ["O", 0.0746, 0.6334, 0.4196], ["Sc", 0.0123, 0.2788, 0.2645], ["O", 0.0653, 0.9367, 0.8051], ["O", 0.2429, 0.9478, 0.2774], ["O", 0.6026, 0.7847, 0.3642], ["Sc", 0.8205, 0.0776, 0.2257], ["Al", 0.7857, 0.2163, 0.8046], ["O", 0.431, 0.1478, 0.2828], ["O", 0.387, 0.7188, 0.7941], ["Al", 0.5874, 0.7837, 0.165], ["Al", 0.1082, 0.9347, 0.6473], ["Sc", 0.5386, 0.143, 0.8743], ["Sc", 0.5518, 0.6546, 0.7066], ["O", 0.899, 0.5113, 0.5574], ["Al", 0.4954, 0.4323, 0.869], ["O", 0.6128, 0.5369, 0.8352], ["O", 0.396, 0.617, 0.3835], ["Sc", 0.2981, 0.3009, 0.3033], ["Al", 0.5358, 0.8691, 0.4919], ["Al", 0.6894, 0.9376, 0.7292], ["O", 0.1431, 0.4217, 0.2539], ["Al", 0.3319, 0.048, 0.3648], ["O", 0.706, 0.4219, 0.1614], ["O", 0.0349, 0.7722, 0.6306], ["O", 0.9536, 0.5938, 0.7754], ["O", 0.546, 0.6232, 0.193], ["O", 0.1677, 0.052, 0.0082], ["O", 0.7088, 0.8907, 0.1824], ["O", 0.8229, 0.4991, 0.9479], ["O", 0.8846, 0.1398, 0.5675], ["O", 0.9856, 0.1042, 0.318], ["O", 0.7168, 0.6315, 0.6475], ["O", 0.211, 0.2499, 0.8977], ["O", 0.6042, 0.9945, 0.9751], ["O", 0.8863, 0.2451, 0.146], ["Sc", 0.519, 0.056, 0.1392], ["O", 0.112, 0.83, 0.1246], ["Sc", 0.0845, 0.125, 0.8402], ["Sc", 0.0876, 0.0139, 0.181], ["Sc", 0.0676, 0.5752, 0.6185], ["O", 0.4646, 0.398, 0.2862], ["O", 0.6199, 0.7514, 0.0094], ["Sc", 0.5839, 0.2707, 0.3363], ["Sc", 0.0018, 0.7975, 0.4433], ["O", 0.0491, 0.2772, 0.474], ["O", 0.4717, 0.4831, 0.6004], ["O", 0.6877, 0.1004, 0.7426], ["O", 0.6995, 0.2476, 0.9396], ["O", 0.9115, 0.7546, 0.9916], ["O", 0.1389, 0.4749, 0.9571], ["O", 0.9317, 0.1906, 0.848], ["O", 0.344, 0.4761, 0.843], ["Al", 0.4758, 0.3225, 0.6263], ["Al", 0.0203, 0.1135, 0.4827], ["O", 0.9317, 0.8438, 0.2776], ["O", 0.4231, 0.9808, 0.4766], ["Sc", 0.8736, 0.3277, 0.5266], ["O", 0.3227, 0.8116, 0.9984], ["Al", 0.5486, 0.6269, 0.3548], ["O", 0.5965, 0.8185, 0.776], ["Al", 0.2093, 0.3903, 0.8277], ["Al", 0.9558, 0.7459, 0.1504], ["Sc", 0.3412, 0.0647, 0.636], ["Al", 0.7821, 0.5136, 0.2635], ["O", 0.4341, 0.0194, 0.7864], ["O", 0.817, 0.8942, 0.8128], ["O", 0.5194, 0.3035, 0.7817], ["O", 0.3066, 0.5926, 0.1157], ["Al", 0.3261, 0.7529, 0.6482], ["Sc", 0.6714, 0.5683, 0.0269], ["O", 0.5187, 0.4576, 0.0223], ["Sc", 0.4832, 0.8648, 0.9003], ["Sc", 0.9561, 0.7826, 0.7966], ["O", 0.916, 0.4461, 0.3178]]}, "structure_after_r2scan": {"lattice_angstrom": [[11.13, 0.275, -0.05], [0.275, 10.881, -0.252], [-0.05, -0.252, 11.146]], "sites_fractional": [["Al", 0.7712, 0.8195, 0.3196], ["O", 0.3369, 0.245, 0.6344], ["O", 0.7675, 0.2469, 0.4033], ["O", 0.2731, 0.3939, 0.4556], ["O", 0.0748, 0.9505, 0.4938], ["O", 0.4618, 0.7506, 0.5741], ["Al", 0.183, 0.4926, 0.1093], ["Al", 0.2642, 0.2083, 0.0382], ["O", 0.5674, 0.2239, 0.5176], ["Sc", 0.7657, 0.8863, 0.0053], ["O", 0.3042, 0.3707, 0.1069], ["O", 0.2463, 0.6209, 0.6036], ["Sc", 0.9795, 0.5796, 0.9557], ["Sc", 0.3136, 0.7989, 0.173], ["Sc", 0.1783, 0.8911, 0.9377], ["O", 0.1392, 0.4007, 0.6789], ["O", 0.7427, 0.6752, 0.2107], ["Sc", 0.7953, 0.5049, 0.7562], ["O", 0.6613, 0.1732, 0.1902], ["O", 0.1407, 0.1054, 0.6611], ["Al", 0.7431, 0.2758, 0.0961], ["Al", 0.2006, 0.2922, 0.5523], ["O", 0.9208, 0.9653, 0.111], ["O", 0.7802, 0.9784, 0.3881], ["Al", 0.7791, 0.6, 0.5064], ["Al", 0.3449, 0.5272, 0.5074], ["O", 0.0472, 0.6165, 0.1407], ["O", 0.1783, 0.2048, 0.1856], ["O", 0.4692, 0.8816, 0.17], ["O", 0.4178, 0.1484, 0.0316], ["O", 0.7818, 0.3302, 0.6997], ["O", 0.819, 0.7369, 0.4518], ["O", 0.1288, 0.7199, 0.882], ["O", 0.2227, 0.1482, 0.4458], ["Sc", 0.7305, 0.0942, 0.528], ["Sc", 0.285, 0.6365, 0.9193], ["O", 0.6717, 0.5383, 0.3957], ["O", 0.6514, 0.933, 0.5781], ["O", 0.254, 0.8901, 0.6731], ["Al", 0.0312, 0.5616, 0.2909], ["Al", 0.4293, 0.4883, 0.1458], ["O", 0.0674, 0.63, 0.4288], ["Sc", 0.0093, 0.2915, 0.2716], ["O", 0.0566, 0.9486, 0.8071], ["O", 0.2558, 0.9554, 0.2708], ["O", 0.5888, 0.7849, 0.3652], ["Sc", 0.8293, 0.0717, 0.2452], ["Al", 0.78, 0.2174, 0.8124], ["O", 0.4304, 0.1494, 0.2969], ["O", 0.3918, 0.7103, 0.7946], ["Al", 0.598, 0.7736, 0.1719], ["Al", 0.1025, 0.9351, 0.6497], ["Sc", 0.5371, 0.1431, 0.8837], ["Sc", 0.5506, 0.6472, 0.7014], ["O", 0.8956, 0.4997, 0.5599], ["Al", 0.4932, 0.4322, 0.8586], ["O", 0.6118, 0.5298, 0.8295], ["O", 0.3869, 0.6116, 0.3881], ["Sc", 0.3023, 0.3111, 0.2892], ["Al", 0.5324, 0.8663, 0.4994], ["Al", 0.6864, 0.9324, 0.7324], ["O", 0.1331, 0.4347, 0.2491], ["Al", 0.3335, 0.051, 0.3731], ["O", 0.7059, 0.4277, 0.1487], ["O", 0.0263, 0.7785, 0.634], ["O", 0.9558, 0.5974, 0.7741], ["O", 0.5195, 0.6265, 0.1921], ["O", 0.1709, 0.0665, 0.0011], ["O", 0.7021, 0.9032, 0.1862], ["O", 0.8225, 0.5066, 0.9416], ["O", 0.9045, 0.1285, 0.5638], ["O", 0.0017, 0.1054, 0.3169], ["O", 0.7136, 0.6253, 0.6438], ["O", 0.217, 0.2524, 0.89], ["O", 0.6061, 0.9938, 0.9765], ["O", 0.8864, 0.2352, 0.155], ["Sc", 0.5255, 0.0537, 0.1461], ["O", 0.1338, 0.8469, 0.109], ["Sc", 0.0805, 0.1369, 0.8387], ["Sc", 0.1089, 0.031, 0.1778], ["Sc", 0.0639, 0.5745, 0.6131], ["O", 0.4668, 0.395, 0.273], ["O", 0.6241, 0.7481, 0.0104], ["Sc", 0.5881, 0.2718, 0.3463], ["Sc", 0.9887, 0.7982, 0.451], ["O", 0.0468, 0.2869, 0.4728], ["O", 0.4692, 0.4738, 0.5995], ["O", 0.6934, 0.0966, 0.7465], ["O", 0.6952, 0.2445, 0.9484], ["O", 0.9098, 0.7537, 0.993], ["O", 0.1414, 0.4819, 0.9514], ["O", 0.9274, 0.2074, 0.8592], ["O", 0.3417, 0.4741, 0.8323], ["Al", 0.4789, 0.3114, 0.6242], ["Al", 0.0509, 0.1116, 0.4772], ["O", 0.9368, 0.8018, 0.2771], ["O", 0.4155, 0.9813, 0.4894], ["Sc", 0.8748, 0.3124, 0.538], ["O", 0.3338, 0.8122, 0.9916], ["Al", 0.5341, 0.6283, 0.3531], ["O", 0.5974, 0.8139, 0.7746], ["Al", 0.2104, 0.3924, 0.8221], ["Al", 0.9861, 0.7976, 0.1293], ["Sc", 0.3334, 0.0589, 0.65], ["Al", 0.7617, 0.5241, 0.2605], ["O", 0.4349, 0.0196, 0.7947], ["O", 0.8097, 0.8895, 0.8234], ["O", 0.5193, 0.2941, 0.7784], ["O", 0.2988, 0.6026, 0.1118], ["Al", 0.3249, 0.7481, 0.6546], ["Sc", 0.6629, 0.5599, 0.015], ["O", 0.5081, 0.461, 0.0118], ["Sc", 0.4891, 0.8607, 0.9037], ["Sc", 0.9602, 0.7888, 0.8021], ["O", 0.9057, 0.4715, 0.3]]}, "run_times": ["r²SCAN and HSE06 on the channel's crystal in our DFT code (4 atoms): 11 s on 16 vCPUs (Intel Xeon).", "melt and quench of the insulator on the channel with PET-MAD, 10 runs (297 atoms): 709 to 1,213 s each on 16 vCPUs (AMD EPYC, Intel Xeon).", "r²SCAN relaxation of the stack in our DFT code, 10 runs (387 atoms): 383 to 1,516 s each on 16 vCPUs (AMD EPYC, Intel Xeon).", "melt, quench and vibrations of the glass with PET-MAD, on its energy's gradient, 6 runs (115 atoms): 4,262 to 4,514 s each on 4 vCPUs (AMD EPYC).", "r²SCAN relaxation of the glass in our DFT code, 6 runs (115 atoms): 136 to 219 s each on 16 vCPUs (AMD EPYC, Intel Xeon).", "levels of the glass in our DFT code, once with HSE06 and twice with dielectric-dependent PBE0, 6 runs (115 atoms): 196 to 731 s each on 16 vCPUs (AMD EPYC, Intel Xeon)."]}